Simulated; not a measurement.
{"formula": "Tl3Sc2CrTe6", "space_group": "C2/m", "property": "Bader charges", "method": {"name": "r²SCAN+rVV10, with Bader's analysis of the density", "program": "our DFT code", "known_error": "In our tests on over 100 crystals, our DFT code's and VASP's mean charges of an element differed by 0.01 e in the median, and by about 0.3 e at most, in perchlorates, where our DFT code's match a calculation with all the electrons."}, "notes": ["A Bader charge is not an oxidation state: in a salt it's usually smaller, and in an alloy it also counts how the atoms share the space.", "Our own script averages the atoms' charges, and gives any maximum of the density on a bond between two like atoms of a non-metal or metalloid to those atoms.", "Electrons between the atoms, as in an electride, count as an atom's unless the density has a maximum there.", "The values leave out spin–orbit coupling.", "The remaining notes are on the crystal's structure and ground state.", "r²SCAN+rVV10 can give a metal moments that are too large, or that the real one lacks, and can choose the wrong order."], "structure": {"cell": {"a": 7.241, "b": 12.54, "c": 8.333, "beta": 106.86}, "sites": [["Tl", "2a", 0, 0, 0], ["Tl", "4g", 0, 0.326, 0], ["Sc", "4h", 0, 0.1656, 0.5], ["Cr", "2d", 0, 0.5, 0.5], ["Te", "4i", 0.2476, 0, 0.7046], ["Te", "8j", 0.2253, 0.3399, 0.6973]], "relaxed_in": "r²SCAN+rVV10", "starting_structure": "a calculated one from the Alexandria database"}, "values": {"mean_charges_e": {"Tl": 0.48, "Sc": 1.69, "Cr": 1.06, "Te": -0.98}, "mean_basin_volumes_Å3": {"Tl": 30.7, "Sc": 12.0, "Cr": 12.9, "Te": 38.9}}, "ground_state": {"method": "r²SCAN+rVV10", "program": "our DFT code", "energy_above_hull_meV_per_atom": 23, "magnetic_order": "ferromagnetic"}, "notes_on_the_results": {"notes": ["The remaining notes are on the crystal's structure and ground state.", "Spin–orbit coupling takes the ground state's density of states at the Fermi level from 0.11 to 0.13 per eV per atom."]}, "run_times": {"this_property": ["Our DFT code, r²SCAN+rVV10 single point with Bader charges (12 atoms, 288 k-points, spin-polarised): 1.8 min on 16 vCPUs (Intel Xeon)."]}}